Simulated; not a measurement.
{"formula": "CuHg2GaS4", "space_group": "I-4", "property": "point defect", "of": {"defect": "Cu vacancy"}, "method": {"name": "r²SCAN supercell at one k-point, searched from several starting structures in PBEsol, corrected for its size, and set against HSE06's band edges", "program": "VASP 6.6.1, with our DFT code for the band edges and the permittivity, and pydefect 0.10.1 for the correction", "known_error": "This sort of defect wasn't checked systematically, but donors' levels deeper than 0.1 eV were 0.4 eV from measured ones on average, and anion vacancies' 0.6 eV; formation energies were 0.5 eV off for Schottky and Frenkel pairs, nearly all in halides, and a like calculation of neutral oxygen vacancies was 0.8 eV off."}, "notes": ["The remaining notes are on the crystal's structure and ground state.", "r²SCAN puts Cu's and Ag's filled d levels too high, so such a compound's gap is typically 0.6 to 1.1 eV too narrow, and can close."], "caution": "Some of these results are doubtful; see the notes after them.", "structure": {"cell": {"a": 5.661, "c": 10.972}, "sites": [["Cu", "2a", 0, 0, 0], ["Hg", "2b", 0, 0, 0.5], ["Hg", "2c", 0, 0.5, 0.25], ["Ga", "2d", 0, 0.5, 0.75], ["S", "8g", 0.2075, 0.2506, 0.8758]], "relaxed_in": "r²SCAN", "starting_structure": "a calculated one from the Alexandria database"}, "values": {"host_band_gap_eV": 0.98, "stable_charges": [0, -1], "transition_levels": [{"charges": "0/-1", "above_valence_band_eV": 0.02, "below_conduction_band_eV": 0.95, "kind": "shallow acceptor"}], "formation_energy_with_fermi_level_at_valence_band_top_eV": {"+1": 0.97, "0": 0.77, "-1": 0.79}, "formation_energy_with_fermi_level_in_mid_gap_eV": 0.3, "growth_for_these_energies": {"favours_the_defect": "most", "chemical_potentials_from_elements_at_0_K_eV": {"Cu": -0.72}, "in_equilibrium_with": ["the phases into which the crystal would decompose, in its place", "elemental S", "solid HgS from the Materials Project", "solid HgGa₂S₄ from the Materials Project"]}, "opposite_growth": {"chemical_potentials_from_elements_at_0_K_eV": {"Cu": -0.18}, "in_equilibrium_with": ["the phases into which the crystal would decompose, in its place", "elemental Hg", "solid HgS from the Materials Project", "solid Cu₂GaS₃ from Alexandria"], "adds_to_formation_energy_eV": 0.54}}, "ground_state": {"method": "r²SCAN", "program": "our DFT code", "energy_above_hull_meV_per_atom": 17, "magnetic_order": "none"}, "notes_on_the_results": {"notes": ["Charges from +1 to −1 were calculated, in a supercell of 48 atoms whose images lie 10.5 Å apart. There, at one mean-value k-point, away from Γ, VASP relaxed seven defect structures with PBEsol, and then, with r²SCAN, the best at each charge that the defect held. A relaxation stops, often at its first step in the second functional, once it is predicted to gain under 4 meV more in the first or 8 meV in the second, and that gain is counted. One that runs out of steps may have up to 50 meV left. The size correction (after Kumagai and Oba) uses a static permittivity of 16 to 21 by axis, from our DFT code's perturbation theory with r²SCAN. That functional gives this crystal a direct gap of only 0.18 eV, so the permittivity is a rough one, from a coarse k-mesh that avoids the points of high symmetry.", "Aligned by the mean electrostatic potential, HSE06's valence-band top lies 0.58 eV below r²SCAN's, and its conduction-band bottom 0.21 eV above r²SCAN's, whose gap is 0.19 eV with the supercell's settings. These values leave out spin–orbit coupling, which narrows the ground state's gap by 0.04 eV. Unless it is said below, a deep level stays put while those edges move, so its depth changes by that edge's shift.", "The level (0/−1) is shallow: no deeper state of its hole was found by a search that began in PBEsol, and a hydrogen-like model with a calculated band mass of 0.54 free-electron masses binds it by roughly 0.024 eV. No positive state was found to be stable in the gap (though the crossing (+1/−1) lies only 0.09 eV inside the valence band).", "At a charge of −1, its 4 nearest S (at first 2.29 Å away) move about 0.05 Å inwards.", "At a charge of +1 it or the atoms near it can rearrange, but the best such structure that was found misses being stable by 0.20 eV where it comes nearest: its 4 nearest S (at first 2.29 Å away) move by up to 0.4 Å inwards.", "These energies put the crystal 17 meV per atom above its competing phases of other formulas, which is within the functional's error, so it is taken as level with them, which narrows the chemical potentials' range or fixes them.", "With the Fermi level less than 0.19 eV below the conduction-band bottom its energy is below zero, so it would form until it had pushed the Fermi level back."]}, "run_times": {"this_property": ["Our DFT code, r²SCAN single point (8 atoms, 4×4×4 k-mesh): 7 s on 4 vCPUs (AMD EPYC).", "Our DFT code, HSE06 single point, 2 runs (8 atoms, 5×5×5 k-mesh): 52 to 75 s each on 16 vCPUs (AMD EPYC).", "Our DFT code, HSE06 single point with band energies (8 atoms, 5×5×5 k-mesh, bands at 3 k-points): 89 s on 16 vCPUs (AMD EPYC).", "Our DFT code, r²SCAN single point with band energies (8 atoms, 5×5×5 k-mesh, bands at 4 k-points): 8 s on 4 vCPUs (AMD EPYC).", "Our DFT code, r²SCAN DFPT permittivity and Born charges with their ground state (8 atoms, 4×4×4 k-mesh): 1.9 min on 16 vCPUs (AMD EPYC).", "Our DFT code, r²SCAN DFPT Γ-point phonons with their ground state (8 atoms, 4×4×4 k-mesh): 7.2 min on 16 vCPUs (AMD EPYC).", "pydefect, finite-size charge corrections, 6 runs: 2 to 3 s each on 4 vCPUs (Intel Xeon), summing to 14 s.", "Its runs, timed or not, include those on the perfect crystal, and any on an element, but not those behind its hull of competing phases."]}}